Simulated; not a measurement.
{"formula": "Ca2LaPaBi4", "space_group": "P2/m", "property": "band gap", "method": {"name": "HSE06, without phonons or spin–orbit coupling, but for the values that name the coupling", "program": "dft", "known_error": "In our three tests on gaps that end in an empty f level, HSE06 without spin–orbit coupling lay 0 to 1.1 eV above the measured optical gap."}, "notes": ["The change that spin–orbit coupling makes to the gap is from HSE06 made self-consistent with it.", "The remaining notes are on the crystal's structure and ground state.", "Few compounds of Pa have been made, so a missing competing phase is likelier than usual.", "The ground state's two gaps alone don't show whether spin–orbit coupling has inverted the bands."], "caution": "Some of these results are doubtful; see the notes after them.", "structure": {"cell": {"a": 7.829, "b": 4.604, "c": 7.967, "beta": 109.65}, "sites": [["Ca", "1a", 0, 0, 0], ["Ca", "1f", 0, 0.5, 0.5], ["La", "1e", 0.5, 0.5, 0], ["Pa", "1g", 0.5, 0, 0.5], ["Bi", "2m", 0.2558, 0, 0.7373], ["Bi", "2n", 0.2613, 0.5, 0.2657]], "relaxed_in": "r²SCAN+rVV10", "starting_structure": "a calculated one from the Alexandria database"}, "values": {"band_gap_eV": 0.44, "gap_type": "direct", "valence_top_at": "Γ", "conduction_bottom_at": "Γ", "least_direct_gap_eV": 0.44, "band_gap_with_spin_orbit_eV": 0.0}, "ground_state": {"method": "r²SCAN+rVV10", "program": "dft", "energy_above_hull_meV_per_atom": 22, "band_gap_eV": 0.43, "band_gap_with_spin_orbit_eV": 0.14, "magnetic_order": "none"}, "notes_on_the_results": {"notes": ["With the coupling, any gap is under 0.05 eV."]}, "run_times": {"this_property": ["HSE06 single point with band energies, 3 runs (8 atoms): from 29 s (16 k-points, bands at 2 k-points) to 2.6 min (45 k-points, bands at 9 k-points) on 16 vCPUs, summing to 4.9 min.", "HSE06+SOC single point with band energies (8 atoms, 45 k-points, bands at 1 k-point): 4.6 min on 32 vCPUs (Intel Xeon).", "Together these used 3.8 vCPU-hours."]}}